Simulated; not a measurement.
{"material": "amorphous SiO₂/largely crystalline HfO₂ with an oxide layer of Te, at 10.9×10¹⁴ cations/cm²", "family": "thinner and thicker dipole layers between amorphous silica and largely crystalline hafnia", "design": {"dopant": "Te", "codopant": null, "share": 50, "cations": 12}, "added_cations_1e14_per_cm2": {"Te": 10.88}, "method": "Learned potentials made this structure. NEP89 quenched the two films, and PET-MAD relaxed them, and then, with every mass set to 25 u, melted the middle of the stack at 5000 K, held it at 3200 K for 4.5 ps, cooled it to 1400 K in 9 ps and then to 100 K, and relaxed it. r²SCAN at 500 eV (PAW, Γ point, dipole correction) then relaxed it for up to 12 steps, towards 0.12 eV/Å. Atoms tagged 0 stayed where the potentials put them, and those tagged 2 moved as one body. The undoped stacks' and crystalline oxides' values were calculated beforehand in the DFT code, with the same PAW files. A threshold shift is the vacuum step of a blank, which is the same stack with a layer of HfO₂, less this stack's. The blank's layer has as many cations as this one. What HSE06 adds to the blank is taken from a blank with eight. No cell was tested for whether bonds still join the silica to the hafnia.", "check_against_measurements": "At this dose the method failed its check. With La, Al and Y, mean shifts from the blank were 0.37 V off, where predicting no shift gives 0.29, though the three came out in the measured order. From the stack with no layer, which wasn't the check's zero, they were 0.20 V off. The measured values were interpolated or scaled from other doses, and the other elements and quantities are unchecked at this one. No measured shift was compared for Te.", "limits": "There is no silicon channel, gate metal or fixed charge, and the layer was put at the interface by hand. The potentials have no explicit long-range electrostatics. PET-MAD's energies favour large dipoles more than r²SCAN's do, so it probably exaggerates differences between layers. The slab's free faces can set its gap. The melt's height is fixed by an assumed volume for each oxide, which the added thickness mostly repeats.", "note": "This is one small glass. Its step scatters from glass to glass by 0.6 to 1.2 V, depending on the layer, so only the mean of many is a prediction. A state's shares are as the DFT code divides it among the atoms, and another division would give other shares.", "zero_of_the_shifts": "The blank only adds HfO₂ to HfO₂, which should shift nothing, yet its vacuum step lies 0.41 ± 0.05 V from that of the stack with no layer, for an unknown cause. So the zero of these shifts is unsure by about that much, and those from the blank were mostly more negative than the measured ones.", "threshold_shift_of_all_cells_V": {"mean": -0.941, "standard_error": 0.08, "cells": 128, "mean_from_the_stack_with_no_layer": -0.531}, "r2SCAN": {"vacuum_step_hafnia_less_silica_eV": -0.447, "slab_gap_eV": 2.144, "highest_filled_state_shares": {"Si": 0.0, "O": 0.76, "Hf": 0.03, "Te": 0.21}, "lowest_empty_state_shares": {"Si": 0.03, "O": 0.45, "Hf": 0.0, "Te": 0.52}, "threshold_shift_V": -1.076, "largest_force_left_eV_per_angstrom": 0.094, "dopants": {"Te": {"effective_coordination_number": 3.09, "oxygen_bond_angstrom": 1.902, "share_of_its_oxygens_on_Si": 0.26, "share_of_its_oxygens_on_Hf": 0.57}}, "Si_O_Si_bridges": 43, "oxygens_on_one_Si": 11, "O_O_bonds": 0}, "structure_from_the_learned_potentials": {"cell_angstrom": [10.5, 10.5, 32.0], "elements": "Si O O O O O O O O O Si Si O Si O O O O O Si O O Si Si Si O O Si O O O O O Si Si Si Si O O O Si O Si O O Si O Si O O O O O O O Si Si O O Si O Si Si O O Si O O O O O Si Hf Hf O Hf Hf O O O Hf O Hf O O O O O O O O O O O Hf Hf O O O O O O O O O O O Hf O O O Hf O Hf Hf O Hf O O Hf O Hf Hf O O Hf O O Hf O O Hf Hf O Hf O O O Hf O Hf O O Hf O O Te O O Te O Te O O O Te Te Te Te O O O Te O Te O Te O Te O O O O O O Te O O O O", "tags": "010010000000111110100001100110100011110101010110101010110010011000011110111212122212222222211122112221121221121212111212122211122111212111121221111111111111111111111111111111111111", "positions_angstrom": [[1.001, 0.464, 6.351], [10.339, 9.617, 12.496], [0.733, 9.462, 5.725], [10.414, 1.648, 6.01], [2.353, 8.814, 11.957], [9.079, 9.995, 8.689], [3.467, 5.588, 7.564], [7.79, 6.24, 5.363], [2.524, 7.428, 5.738], [0.857, 7.606, 7.676], [3.625, 1.691, 6.815], [9.263, 5.832, 5.946], [4.29, 6.573, 18.012], [3.605, 9.233, 12.886], [7.963, 2.76, 14.486], [0.314, 7.121, 12.039], [6.987, 4.004, 12.349], [1.061, 4.887, 7.913], [4.577, 9.624, 10.056], [0.24, 6.236, 8.306], [2.949, 3.075, 7.302], [9.174, 3.035, 8.043], [0.988, 7.881, 6.074], [6.578, 5.104, 11.211], [3.411, 4.514, 11.138], [4.939, 6.402, 5.415], [7.831, 2.153, 5.985], [9.774, 9.452, 14.004], [0.182, 6.206, 9.895], [4.55, 7.909, 7.495], [4.742, 1.68, 10.32], [6.599, 3.22, 8.043], [0.977, 0.293, 7.957], [2.572, 4.368, 8.176], [9.818, 2.488, 10.949], [0.059, 10.436, 9.25], [0.53, 5.512, 11.396], [7.16, 9.133, 10.56], [10.41, 6.859, 5.354], [7.117, 6.542, 11.808], [3.802, 6.824, 6.53], [8.325, 2.451, 10.283], [9.294, 2.764, 6.419], [7.396, 4.743, 9.846], [5.089, 1.95, 6.147], [5.629, 8.572, 10.802], [3.002, 3.962, 9.672], [7.906, 3.385, 9.02], [0.625, 9.177, 10.097], [3.947, 0.714, 8.048], [3.376, 3.136, 12.12], [9.305, 6.053, 7.57], [0.116, 1.261, 10.198], [6.349, 5.993, 7.525], [2.207, 5.452, 11.614], [9.347, 2.014, 14.07], [7.565, 9.588, 9.019], [6.233, 4.165, 5.588], [8.429, 8.464, 14.008], [6.339, 5.727, 5.918], [6.504, 0.295, 8.793], [4.985, 0.448, 9.231], [0.769, 8.609, 11.621], [2.498, 0.951, 5.903], [7.126, 8.416, 8.0], [6.422, 2.822, 6.456], [9.533, 4.225, 5.694], [0.121, 3.892, 10.778], [5.557, 7.257, 9.82], [4.924, 5.049, 11.156], [4.973, 8.523, 12.29], [5.906, 7.376, 8.23], [1.947, 2.995, 22.376], [8.691, 3.046, 22.474], [7.067, 9.395, 23.064], [8.815, 7.02, 26.218], [5.335, 8.198, 22.515], [1.811, 8.274, 24.634], [1.698, 9.546, 20.217], [1.814, 0.3, 24.828], [3.564, 9.686, 25.117], [5.314, 8.274, 24.635], [5.698, 7.888, 18.846], [0.067, 5.87, 26.641], [3.564, 3.064, 26.588], [8.814, 5.548, 24.832], [0.064, 8.31, 26.59], [5.312, 3.024, 24.632], [7.06, 3.062, 26.588], [7.063, 8.313, 26.593], [3.565, 0.623, 26.642], [0.035, 9.471, 22.94], [3.889, 1.759, 21.998], [7.127, 6.914, 22.78], [3.564, 4.435, 25.117], [0.064, 9.685, 25.12], [9.887, 0.55, 19.15], [3.547, 6.864, 22.868], [0.064, 3.062, 26.586], [7.063, 0.623, 26.647], [1.814, 3.025, 24.632], [1.937, 3.969, 20.628], [3.538, 4.093, 23.047], [3.565, 5.873, 26.644], [6.528, 1.114, 12.687], [8.813, 8.275, 24.635], [5.316, 0.299, 24.828], [7.231, 0.212, 21.396], [6.895, 1.797, 22.568], [5.313, 5.549, 24.829], [9.154, 1.452, 21.346], [7.063, 9.685, 25.122], [5.639, 7.145, 20.814], [1.815, 7.02, 26.215], [5.248, 3.092, 22.486], [5.618, 9.71, 17.897], [8.473, 2.368, 19.184], [8.813, 0.298, 24.833], [8.229, 3.882, 20.713], [5.314, 1.77, 26.216], [5.402, 9.856, 21.209], [8.814, 1.771, 26.217], [5.313, 7.02, 26.218], [7.062, 5.874, 26.642], [3.507, 9.461, 22.891], [0.015, 10.406, 21.04], [7.065, 4.317, 22.989], [0.064, 0.623, 26.642], [1.815, 1.772, 26.215], [5.484, 4.188, 20.829], [0.192, 6.804, 22.899], [3.432, 0.039, 20.989], [7.062, 4.436, 25.117], [0.078, 3.717, 22.885], [0.065, 4.436, 25.116], [10.398, 4.917, 12.909], [8.655, 1.607, 17.186], [5.557, 4.765, 16.483], [8.912, 7.914, 22.576], [1.817, 5.55, 24.825], [6.963, 5.562, 21.232], [3.56, 8.314, 26.587], [8.813, 3.024, 24.633], [2.136, 9.688, 15.979], [9.416, 5.607, 15.459], [1.509, 1.149, 21.636], [1.886, 7.762, 22.663], [7.779, 8.264, 18.86], [2.17, 8.388, 17.416], [7.981, 6.588, 13.642], [0.464, 8.987, 14.972], [2.159, 7.823, 19.22], [1.272, 5.616, 18.308], [6.366, 7.495, 16.828], [7.029, 3.352, 18.182], [6.279, 2.65, 13.576], [9.072, 6.911, 18.904], [4.94, 0.913, 17.786], [3.098, 1.46, 11.265], [10.237, 3.39, 18.897], [3.34, 9.013, 14.433], [7.006, 1.064, 19.637], [1.532, 3.844, 18.772], [0.0, 8.143, 19.118], [9.58, 0.003, 17.347], [9.306, 0.447, 14.516], [5.526, 4.407, 18.478], [6.688, 5.817, 19.036], [4.988, 6.557, 16.057], [0.003, 2.89, 14.861], [8.789, 6.592, 20.801], [8.748, 9.329, 21.135], [0.817, 0.511, 16.786], [9.688, 2.071, 12.501], [3.706, 0.428, 12.714], [0.386, 4.79, 14.745], [3.861, 8.717, 19.619], [3.801, 1.075, 19.279], [3.584, 0.503, 16.503], [6.273, 6.446, 14.356]]}, "structure_after_r2SCAN": {"cell_angstrom": [10.5, 10.5, 32.0], "elements": "Si O O O O O O O O O Si Si O Si O O O O O Si O O Si Si Si O O Si O O O O O Si Si Si Si O O O Si O Si O O Si O Si O O O O O O O Si Si O O Si O Si Si O O Si O O O O O Si Hf Hf O Hf Hf O O O Hf O Hf O O O O O O O O O O O Hf Hf O O O O O O O O O O O Hf O O O Hf O Hf Hf O Hf O O Hf O Hf Hf O O Hf O O Hf O O Hf Hf O Hf O O O Hf O Hf O O Hf O O Te O O Te O Te O O O Te Te Te Te O O O Te O Te O Te O Te O O O O O O Te O O O O", "tags": "010010000000111110100001100110100011110101010110101010110010011000011110111212122212222222211122112221121221121212111212122211122111212111121221111111111111111111111111111111111111", "positions_angstrom": [[1.001, 0.464, 6.351], [10.495, 9.613, 12.545], [0.733, 9.462, 5.725], [10.414, 1.648, 6.01], [2.444, 8.778, 11.898], [9.079, 9.995, 8.689], [3.467, 5.588, 7.564], [7.79, 6.24, 5.363], [2.524, 7.428, 5.738], [0.857, 7.606, 7.676], [3.625, 1.691, 6.815], [9.263, 5.832, 5.946], [4.559, 6.429, 18.046], [3.661, 9.19, 12.879], [8.071, 2.712, 14.516], [0.381, 7.11, 12.023], [7.146, 4.085, 12.392], [1.061, 4.887, 7.913], [4.607, 9.582, 10.042], [0.24, 6.236, 8.306], [2.949, 3.075, 7.302], [9.174, 3.035, 8.043], [0.988, 7.881, 6.074], [6.646, 5.13, 11.228], [3.47, 4.483, 11.129], [4.939, 6.402, 5.415], [7.831, 2.153, 5.985], [9.912, 9.412, 14.047], [0.199, 6.194, 9.893], [4.55, 7.909, 7.495], [4.721, 1.633, 10.329], [6.599, 3.22, 8.043], [0.977, 0.293, 7.957], [2.572, 4.368, 8.176], [9.831, 2.491, 10.948], [0.062, 10.431, 9.255], [0.602, 5.499, 11.395], [7.184, 9.121, 10.551], [10.41, 6.859, 5.354], [7.14, 6.592, 11.783], [3.802, 6.824, 6.53], [8.332, 2.454, 10.284], [9.294, 2.764, 6.419], [7.426, 4.75, 9.842], [5.089, 1.95, 6.147], [5.668, 8.537, 10.802], [3.053, 3.957, 9.656], [7.906, 3.385, 9.02], [0.646, 9.184, 10.102], [3.947, 0.714, 8.048], [3.406, 3.108, 12.115], [9.305, 6.053, 7.57], [0.118, 1.266, 10.178], [6.349, 5.993, 7.525], [2.282, 5.453, 11.57], [9.453, 1.975, 14.078], [7.565, 9.588, 9.019], [6.233, 4.165, 5.588], [8.555, 8.45, 13.999], [6.339, 5.727, 5.918], [6.504, 0.295, 8.793], [4.98, 0.42, 9.231], [0.849, 8.597, 11.617], [2.498, 0.951, 5.903], [7.126, 8.416, 8.0], [6.422, 2.822, 6.456], [9.533, 4.225, 5.694], [0.143, 3.888, 10.776], [5.566, 7.228, 9.814], [4.993, 4.988, 11.193], [5.037, 8.51, 12.29], [5.906, 7.376, 8.23], [2.242, 2.87, 22.404], [8.98, 2.922, 22.509], [7.349, 9.258, 23.084], [9.107, 6.873, 26.244], [5.626, 8.066, 22.536], [2.103, 8.127, 24.659], [1.947, 9.433, 20.212], [2.106, 0.152, 24.854], [3.856, 9.539, 25.143], [5.605, 8.127, 24.661], [5.953, 7.774, 18.891], [0.359, 5.723, 26.667], [3.855, 2.916, 26.614], [9.106, 5.4, 24.858], [0.356, 8.163, 26.616], [5.604, 2.876, 24.658], [7.352, 2.915, 26.614], [7.355, 8.165, 26.619], [3.857, 0.476, 26.668], [0.333, 9.341, 22.962], [4.206, 1.629, 21.972], [7.43, 6.774, 22.792], [3.856, 4.288, 25.143], [0.356, 9.538, 25.146], [10.119, 0.406, 19.192], [3.824, 6.726, 22.933], [0.356, 2.914, 26.612], [7.355, 0.476, 26.672], [2.106, 2.878, 24.658], [2.208, 3.854, 20.653], [3.836, 3.951, 23.065], [3.856, 5.725, 26.67], [6.487, 1.276, 12.664], [9.105, 8.127, 24.661], [5.608, 0.152, 24.854], [7.52, 0.084, 21.43], [7.187, 1.665, 22.602], [5.605, 5.402, 24.855], [9.448, 1.321, 21.416], [7.355, 9.538, 25.148], [5.905, 7.001, 20.847], [2.107, 6.872, 26.241], [5.543, 2.957, 22.507], [5.892, 9.611, 17.975], [8.74, 2.272, 19.21], [9.105, 0.151, 24.859], [8.536, 3.76, 20.737], [5.606, 1.623, 26.242], [5.706, 9.695, 21.191], [9.106, 1.623, 26.243], [5.605, 6.873, 26.244], [7.354, 5.726, 26.668], [3.81, 9.334, 22.892], [0.296, 10.305, 21.096], [7.351, 4.194, 23.002], [0.356, 0.475, 26.668], [2.107, 1.624, 26.241], [5.791, 4.047, 20.83], [0.49, 6.67, 22.936], [3.723, -0.095, 21.003], [7.354, 4.289, 25.143], [0.372, 3.579, 22.917], [0.357, 4.288, 25.142], [10.567, 4.887, 12.928], [8.902, 1.481, 17.216], [5.824, 4.655, 16.511], [9.201, 7.782, 22.604], [2.108, 5.402, 24.851], [7.263, 5.431, 21.247], [3.852, 8.166, 26.613], [9.105, 2.877, 24.659], [2.302, 9.554, 16.028], [9.474, 5.516, 15.402], [1.816, 1.017, 21.676], [2.178, 7.61, 22.697], [8.028, 8.131, 18.91], [2.43, 8.246, 17.444], [8.135, 6.588, 13.582], [0.575, 8.903, 15.024], [2.375, 7.722, 19.261], [1.452, 5.462, 18.334], [6.572, 7.412, 16.846], [7.322, 3.264, 18.187], [6.39, 2.771, 13.624], [9.33, 6.8, 18.907], [5.174, 0.775, 17.776], [3.118, 1.423, 11.313], [10.566, 3.177, 18.947], [3.406, 8.913, 14.412], [7.288, 0.99, 19.698], [1.818, 3.724, 18.804], [0.233, 8.052, 19.064], [9.795, -0.122, 17.407], [9.457, 0.417, 14.532], [5.809, 4.27, 18.519], [6.95, 5.693, 19.051], [5.212, 6.425, 16.125], [0.143, 2.849, 14.816], [9.096, 6.463, 20.795], [9.042, 9.195, 21.174], [1.026, 0.386, 16.842], [9.721, 2.046, 12.492], [3.743, 0.39, 12.739], [0.491, 4.749, 14.762], [4.09, 8.563, 19.658], [4.071, 0.946, 19.278], [3.81, 0.299, 16.541], [6.501, 6.388, 14.385]]}, "run_times": ["melt and quench of 2 cells with the learned potential PET-MAD, 64 runs (180 atoms): 2,871 to 10,060 s each on 4 vCPUs (AMD EPYC, Intel Xeon).", "r²SCAN relaxation, 128 runs (180 atoms): 181 to 1,734 s each on 16 vCPUs (AMD EPYC, Intel Xeon).", "HSE06 single point, 4 runs (180 atoms): 1,315 to 2,470 s each on 16 vCPUs (Intel Xeon)."]}